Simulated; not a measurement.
{"property": "capture of carriers at a defect's level", "host": "α-Al₂O₃", "formula": "Al2O3", "space_group": "R-3c", "defect": "Ga on a site of Al next to a vacancy of Al", "symbol": "Ga_Al–v_Al", "level": "(+3/+2)", "series": ["Capture at the levels of Ga_Al–v_Al in α-Al₂O₃", "Capture at the (+3/+2) level of Ga_Al in α-Al₂O₃, alone and with a neighbouring defect", "Capture at the (+3/+2) level of v_Al in α-Al₂O₃, alone and with a neighbouring defect"], "method": "Every value is calculated by DFT, and not measured, in our plane-wave PAW DFT code. Each is under its method's name: the screened hybrid HSE06; DD-r²SCAN, which is r²SCAN with a share of 1/ε∞ = 0.322 of unscreened exact exchange; the middle-range hybrid HISS; or plain r²SCAN, whose gap is too narrow. The cell has 190 sites, on r²SCAN's lattice, with one mean-value k-point and smooth cutoffs centred on 510 eV (HSE06 and HISS) and 540 eV (DD-r²SCAN and r²SCAN). Each charge's start came from a search of many sites, shapes and spins in r²SCAN and HSE06, on an earlier build. HSE06 relaxed those starts. To find two states that a downhill path joins, one charge's structure is then given the other charge and relaxed. Each method relaxed both states at those spins, and followed each along the line through the minima, with closed shells kept unpolarised. Lower electronic states were searched for at both minima's structures, and not at the other points. The points take a looser SCF tolerance than the default, which moved a test's energy by under 0.2 meV. Where the carrier leaves its orbital on the defect, the difference of the two curves is extended as a straight line. Levels have Kumagai and Oba's correction (Phys. Rev. B 89, 195205), and count from that method's own band edges. The ions beyond the cell are added, as a second vibration that a point charge displaces, to the relaxation energies, Huang–Rhys factors, light, barriers and cross-sections. Cross-sections follow Alkauskas, Yan and Van de Walle (Phys. Rev. B 90, 075202), on each method's anharmonic curves. All take HSE06's electron–phonon coupling with the bands within 26 meV of the edge, uncorrected for the cell's charge, and a point charge's Sommerfeld factor at HSE06's harmonic mean mass. That analysis is by our own code. There is no spin–orbit coupling, dispersion term, vibrational entropy or narrowing of the gap by vibrations.", "lab_check": {"result": "This kind missed most of the marks that were set before it was compared with measurements. Only its levels passed. The figures are HSE06's, mostly for Si, Ge and GaN, and no gate oxide or silicon nitride was checked.", "levels": "Passed in HSE06 and DD-r²SCAN, and missed in the other two. 55 of 57 were found, and missed by 0.13 eV on average (10% of the gap), and by up to 0.67. DD-r²SCAN's missed by 0.13, HISS's by 0.18 and r²SCAN's by 0.28. Differences within a host missed by 0.14 eV, which is 90% of their mean size, though those over 0.2 eV had the right sign in 93% of pairs. The only three in oxides (Ga₂O₃ and ZnO) were all about 0.4 eV too shallow (34 to 71% of their depth). HSE06's gaps of GaN and AlN are 8% too narrow, and the other hybrids' 5 to 16% too wide. Oxides' gaps may be further off.", "relaxation_energies": "Missed. 20 were too large by 0.17 eV on average (53% of the measured mean), as an offset and not a factor, and the other hybrids' were larger still. In GaN about 0.07 eV of that comes from how the measured ones are defined. Changes within a host were good to 28%, and those over 0.1 eV had the right sign in 96% of pairs. Ten phonon energies were 37% too low, largely as they leave out the ions beyond the cell.", "light": "Missed. All 16 energies were too low, by 0.45 eV on average (17%; DD-r²SCAN's missed by 12% and HISS's by 11%) and by up to 1.3 in ZnO, though changes over 0.2 eV within a host all had the right sign. Ten widths in GaN were within 11% on average, but their order was unreliable.", "cross_sections": "Missed badly. 30 of 44 got a value. The 16 that release under three times their relaxation energy were off by a median factor of 10, and by up to 10⁵. The other 14 were off by a median factor of about 6,000, and by up to 10¹⁰ or more, nearly all too low, as were all 7 at attractive centres.", "barriers": "Missed. The cross-sections' own had a value for only 11, which missed by 0.02 eV on average, or as much as their size. Of the 16 classical barriers on the curves, 8 were under 0.1 eV, and the rest were 0.12 to 2.3 eV. So a high barrier or a small cross-section here doesn't show that the real capture is slow."}, "known_error": "A random sample, of 69 levels of 25 defects, was repeated in HSE06 in a cell about twice as large, at one k-point. In gaps over 2 eV the levels moved by 0.3% of the gap on average, the relaxation energies by 1.5% of their mean and the barriers by 5% of theirs. In narrower gaps those were 1.3%, 7% and 27%, the last mostly in a few cases. Cross-sections typically moved under twofold, but at worst by over 10⁵ (in Ge). By the later, fuller set of those repeats, about one in nine distances between the minima, and one in seven Huang–Rhys factors, moved by 10% or more. Searching 26 crossings in all coordinates changed their barriers by about 20% of their mean, and lowered 5 by over 0.1 eV. In a small cell, VASP's HSE06 repeated 172 sums of the two relaxation energies to 0.3% of their mean in the wider gaps, and to 0.5% in the narrower. In one more it ended in another electronic state, and was 55% higher. A barrier that rests on an extended curve is rough. Searching 61 defects again, with three times the random moves, found a lower state at 7 of their 183 stable charges (4%).", "definitions": "Q is the mass-weighted distance along the straight line from the higher charge's minimum (x = 0) to the lower's (x = 1). A charge's relaxation energy is its energy at the other's structure above its own minimum. Its phonon energy is from the cell's curvature along Q about that minimum, and its Huang–Rhys factor counts the phonons in its relaxation. A barrier on the curves is the least classical energy at which the two states meet, with the carrier at its band's edge. Tunnelling or a crossing off the line can make a real activation energy far lower, and a repulsive centre's field adds to it. Marcus's is (released − λ)²/4λ, for the mean relaxation energy λ, where the two are within twofold. A capture is inverted if it releases more than the final charge's relaxation energy. Light's energies are vertical ones, between the level and that band's edge. They're given where they lie in the gap and both charges keep the carrier on the defect, and don't show that it glows. A width is at half height, for a Gaussian. It takes one vibration along the line for all those in the cell, and so is narrower than they would give wherever soft and stiff ones both take part. A cross-section is for direct capture by many phonons alone, into one final structure, and is the coefficient over √(3kT/m), with the density-of-states mass. It leaves out capture through excited or hydrogen-like states, other vibrations, Auger capture and light, so a real one can be far larger. The carrier is taken to be in its band, though many oxides trap holes by themselves. A host's atom between the sites, with an empty site beside it, has sometimes just swung aside by about 1 Å, with its bonds whole. A small v is a vacancy.", "notes_with_values_in_HSE06_unless_they_name_another_method": ["Some of these results are doubtful; see the notes after them."], "band_gap_eV": {"HSE06": 8.11, "DD-r²SCAN": 10.15, "HISS": 9.45, "r²SCAN": 7.15}, "level_above_valence_band_eV": {"HSE06": 0.12, "DD-r²SCAN": 1.15, "HISS": 0.6, "r²SCAN": -0.63}, "distance_between_the_minima_u½Å": {"HSE06": 2.1, "DD-r²SCAN": 1.86, "HISS": 1.89, "r²SCAN": 1.52}, "longest_move_of_an_atom_Å": {"HSE06": 0.29, "DD-r²SCAN": 0.2, "HISS": 0.2, "r²SCAN": 0.27}, "part_of_each_relaxation_energy_from_ions_beyond_the_cell_eV": 0.39, "states": [{"charge": 3, "net_spin_μB": 6, "structure_in_HSE06": "One Ga lies on a 6-fold site of Al, with 6 O at 1.84 to 2.38 Å. A 6-fold site of Al is empty, 3.63 Å from the Ga.", "relaxation_is_a_rough_one_from_an_extended_curve_in": "HSE06 and r²SCAN", "relaxation_energy_eV": {"HSE06": 1.11, "DD-r²SCAN": 1.53, "HISS": 1.52, "r²SCAN": 0.56}, "phonon_energy_meV": {"HSE06": 44, "DD-r²SCAN": 54, "HISS": 53, "r²SCAN": 33}, "Huang_Rhys_factor": {"HSE06": 20.0, "DD-r²SCAN": 25.0, "HISS": 25.0, "r²SCAN": 8.6}}, {"charge": 2, "net_spin_μB": 5, "structure_in_HSE06": "One Ga lies on a 6-fold site of Al, with 6 O at 1.86 to 2.11 Å. A 6-fold site of Al is empty, 3.60 Å from the Ga.", "relaxation_energy_eV": {"HSE06": 1.02, "DD-r²SCAN": 1.44, "HISS": 1.47, "r²SCAN": 0.74}, "phonon_energy_meV": {"HSE06": 44, "DD-r²SCAN": 57, "HISS": 56, "r²SCAN": 43}, "Huang_Rhys_factor": {"HSE06": 18.0, "DD-r²SCAN": 22.0, "HISS": 23.0, "r²SCAN": 11.0}}], "electron_capture": {"reaction": "Ga_Al–v_Al(+3) + e⁻ → Ga_Al–v_Al(+2)", "centre": "attractive", "energy_released_eV": {"HSE06": 8.0, "DD-r²SCAN": 9.0, "HISS": 8.84, "r²SCAN": 7.78}, "barrier_rests_on_an_extended_curve_in": "HSE06, DD-r²SCAN, HISS and r²SCAN", "barrier_on_the_curves_eV": {"HSE06": "over 2.5", "DD-r²SCAN": "over 2.5", "HISS": "over 2.5", "r²SCAN": "over 2.5"}, "Marcus's_barrier_eV": {"HSE06": "over 2.5", "DD-r²SCAN": "over 2.5", "HISS": "over 2.5", "r²SCAN": "over 2.5"}, "emitted_light_eV": {"HSE06": 6.98, "DD-r²SCAN": 7.57, "HISS": 7.38, "r²SCAN": 7.04}, "its_width_at_0_K_eV": {"HSE06": 0.55, "r²SCAN": 0.52}, "doubts_on_the_cross_section": "In HSE06 the capture releases over three times its relaxation energy, where one vibration gives far too little, and other routes usually take over. An attractive centre often captures much faster through its hydrogen-like states.", "direct_multiphonon_cross_section_at_300_K_cm²": {"HSE06": "under 1e-24", "DD-r²SCAN": "under 1e-24", "HISS": "under 1e-24", "r²SCAN": "under 1e-24"}, "in_HSE06": {"coupling_eV_per_u½Å": 0.031, "coupling_taken_at": "Ga_Al–v_Al(+3)", "Sommerfeld_factor_at_300_K": 30.0}}, "hole_capture": {"reaction": "Ga_Al–v_Al(+2) + h⁺ → Ga_Al–v_Al(+3)", "centre": "repulsive", "energy_released_eV": {"HSE06": 0.12, "DD-r²SCAN": 1.15, "HISS": 0.6, "r²SCAN": -0.63}, "barrier_on_the_curves_eV": {"HSE06": 0.25, "DD-r²SCAN": 0.03, "HISS": 0.15, "r²SCAN": 0.63}, "Marcus's_barrier_eV": {"HSE06": 0.21, "DD-r²SCAN": 0.02, "HISS": 0.13, "r²SCAN": 0.63}, "absorbed_light_that_frees_the_carrier_eV": {"HSE06": 1.14, "DD-r²SCAN": 2.58, "HISS": 2.07, "r²SCAN": 0.11}, "doubts_on_the_cross_section": "A point charge overstates the repulsion of so heavy or weakly screened a carrier.", "direct_multiphonon_cross_section_at_300_K_cm²": {"HSE06": 1.3e-23, "DD-r²SCAN": 2.8e-20, "HISS": 4.5e-22}, "its_range_among_the_hybrids_in_decades": 3.3, "in_HSE06": {"coupling_eV_per_u½Å": 0.037, "coupling_taken_at": "Ga_Al–v_Al(+3)", "Sommerfeld_factor_at_300_K": 5.9e-06, "coefficient_at_300_K_cm³_per_s": 1e-16, "cross_section_cm²": {"150 K": "under 1e-24", "450 K": 5.4e-22}, "its_activation_energy_near_300_K_eV": 0.26}}, "agreement_between_methods": {"the_level_lies": {"in the gap's lower half": "HSE06, DD-r²SCAN and HISS", "outside the gap": "r²SCAN"}, "the_lower_barrier_on_the_curves_is": {"the hole's": "HSE06, DD-r²SCAN, HISS and r²SCAN"}, "the_electron's_capture_is": {"inverted": "HSE06, DD-r²SCAN, HISS and r²SCAN"}, "the_hole's_capture_is": {"not inverted": "HSE06, DD-r²SCAN, HISS and r²SCAN"}, "range_of_λ_among_the_hybrids_as_percent_of_its_mean": 32}, "atoms_in_HSE06": {"orbital_that_takes_the_carrier": "By Löwdin's projections at x = 0.5 and one k-point, which can make like atoms differ, it has 44% on O10 (mostly p), 11% on O13 (mostly p) and 6% on O9 (mostly p), and 5% on the half of the atoms that is furthest from the defect.", "bonds_and_near_distances_that_change_most_Å_from_+3_to_+2": ["O1–O9 2.608 → 2.951", "O1–Ga1 2.378 → 2.075", "O6–O1 2.995 → 3.188", "Al2–O12 1.923 → 2.059", "Al1–O10 1.996 → 1.861", "O11–O1 2.704 → 2.819", "Al2–O10 1.902 → 1.795", "Al3–O14 1.867 → 1.956", "Al4–O13 2.034 → 1.958"], "shortest_distances_between_a_vacancy's_neighbours_Å": ["O–O 2.68 → 2.62 (2.53 in the perfect crystal)", "O–O 2.71 → 2.63 (2.53 in the perfect crystal)", "O–O 2.70 → 2.74 (2.53 in the perfect crystal)", "O–O 2.70 → 2.82 (2.62 in the perfect crystal)", "O–O 2.61 → 2.95 (2.73 in the perfect crystal)", "O–O 2.84 → 2.80 (2.62 in the perfect crystal)"], "columns": "atom | place at x = 0, in Å from the defect's middle | move to x = 1, in Å | moments at x = 0 and 1, in μB | Bader charges likewise", "nearest_atoms": ["Ga1 | -1.22 -0.71 1.14 | 0.05 0.03 0.01 | 0.01 0.01 | 2.02 2.04", "O1 | -0.48 0.78 -0.56 | -0.14 -0.14 0.21 | 0.88 0.77 | -0.90 -0.96", "O2 | -2.12 -2.13 1.89 | 0.01 0.02 -0.01 | 0.00 0.00 | -1.60 -1.60", "O3 | -1.90 0.88 1.86 | -0.02 0.01 0.04 | 0.00 0.01 | -1.60 -1.60", "O4 | 0.55 -0.74 1.79 | 0.02 -0.03 0.04 | 0.03 0.02 | -1.58 -1.59", "O5 | -2.62 -0.68 -0.31 | 0.01 0.03 -0.02 | 0.01 0.11 | -1.64 -1.57", "O6 | 2.05 2.36 -0.29 | 0.00 0.03 0.00 | 0.76 0.73 | -1.03 -1.05", "O7 | 2.25 -0.84 -0.30 | 0.00 -0.01 0.01 | 0.75 0.73 | -1.04 -1.05", "O8 | -0.39 -1.89 -0.36 | 0.00 -0.03 0.00 | 0.02 0.01 | -1.64 -1.65", "O9 | 0.49 2.05 -2.62 | -0.03 0.07 -0.04 | 0.75 0.70 | -1.04 -1.08", "O10 | 2.78 0.65 -2.66 | -0.11 0.05 0.08 | 0.73 0.10 | -1.06 -1.62", "O11 | 0.40 -0.65 -2.68 | -0.01 0.03 0.03 | 0.72 0.74 | -1.06 -1.05", "Al1 | 1.22 0.69 -3.90 | 0.07 0.01 0.08 | 0.03 0.02 | 2.59 2.59", "Al2 | 3.66 -0.69 -1.63 | -0.10 0.10 -0.07 | 0.03 0.01 | 2.59 2.59", "Al3 | 3.66 2.18 -3.36 | -0.05 -0.09 0.03 | 0.01 0.00 | 2.59 2.59", "O12 | 4.29 -1.93 -0.31 | -0.01 0.01 0.00 | 0.13 0.14 | -1.62 -1.61", "O13 | 4.30 0.80 -4.59 | 0.04 0.02 -0.07 | 0.15 0.01 | -1.61 -1.72", "O14 | 4.32 3.36 -4.65 | 0.01 -0.01 0.01 | 0.00 0.00 | -1.72 -1.72", "Al4 | 3.58 2.09 -6.00 | 0.03 -0.01 0.02 | 0.00 0.00 | 2.59 2.59"]}, "curves_in_HSE06": {"columns": "x | Q in u½Å | the cell's energy in eV above its own minimum, of Ga_Al–v_Al(+3) | of Ga_Al–v_Al(+2). Brackets mark a point that the curve leaves out, as one charge's electrons are changing their state there or before it, and a dash one that wasn't obtained.", "points": ["-1.51 | -3.17 | 2.612 | –", "-1.12 | -2.36 | 1.408 | –", "-0.75 | -1.57 | 0.609 | (1.696)", "-0.39 | -0.82 | 0.161 | 1.087", "0.00 | 0.00 | 0.000 | 0.622", "0.25 | 0.52 | 0.059 | 0.389", "0.50 | 1.05 | 0.216 | 0.197", "0.75 | 1.57 | 0.430 | 0.056", "1.00 | 2.10 | (0.662) | 0.000", "1.41 | 2.95 | (0.971) | 0.195", "1.70 | 3.57 | – | 0.628", "2.01 | 4.22 | – | 1.431", "2.32 | 4.86 | – | 2.641"]}, "repeats": {"HSE06_in_80_sites_at_one_k_point": {"note": "A relaxation energy is a rough one, from an extended curve.", "level_above_valence_band_eV": -0.03, "distance_u½Å": 1.87, "relaxation_energies_eV": [1.19, 1.01], "barriers_eV": {"electron": "over 2.5", "hole": 0.32}}, "HSE06_in_380_sites_at_one_k_point": {"note": "A relaxation energy is a rough one, from an extended curve.", "level_above_valence_band_eV": 0.1, "distance_u½Å": 2.18, "relaxation_energies_eV": [1.03, 1.0], "barriers_eV": {"electron": "over 2.5", "hole": 0.25}, "cross_sections_at_300_K_cm²": {"electron": "under 1e-24", "hole": 9.5e-24}}, "hole's_barrier_in_HSE06_by_a_search_in_all_coordinates_eV": "It gave no result."}, "host_crystal": {"primitive_cell_Å": ["-4.7596 0.0000 0.0000", "2.3798 -4.1219 0.0000", "-2.3798 1.3740 4.3321"], "supercell_matrix": [[-2, -3, -1], [0, 2, -1], [3, 0, -1]], "nearest_image_Å": 12.7, "means_over_directions_in_r²SCAN": {"optical_permittivity": 3.1, "static_permittivity": 10.1, "mean_longitudinal_optical_phonon_meV": 108}, "masses_of_one_band_and_valley_in_HSE06": {"electron": {"density_of_states": 0.38, "harmonic_mean": 0.38}, "hole": {"density_of_states": 2.1, "harmonic_mean": 0.9}}}, "notes_on_the_results": {"notes_with_values_in_HSE06_unless_they_name_another_method": ["The search for starts, in HSE06 or r²SCAN, met a state well under its own lowest Ga_Al–v_Al(+3), at this charge or another, in which the host had rearranged further or another defect had formed. That state wasn't taken as a start.", "In the search for starts Ga_Al–v_Al(+3) had another spin within 0.1 eV, so its spin is undecided.", "This Ga_Al–v_Al(+2) lies 0.06 eV above the lowest that was found at that charge. The level between the two charges' lowest states is at 0.06 eV from the valence band's edge.", "The search for starts, in HSE06 or r²SCAN, met a state well under its own lowest Ga_Al–v_Al(+2), at this charge or another, in which the host had rearranged further or another defect had formed. That state wasn't taken as a start.", "In the search for starts Ga_Al–v_Al(+2) had another spin within 0.1 eV, so its spin is undecided.", "In the search for starts this pair at +3 and +2 lay above its separated parts at every Fermi level, so there it isn't bound, and would last only while they can't move.", "In HSE06 the carrier moves to other atoms on the way to the conduction band, and the curves follow it. Its first orbital might give a lower barrier.", "In DD-r²SCAN and HISS the carrier changes its orbital on the defect between the minima. The curves keep to one orbital, so barriers beyond that change are less sure.", "In r²SCAN the level lies outside the gap, so one of the two charges would give up its carrier to a band."]}, "run_times": ["HSE06 relaxation and search for lower electronic states in our DFT code, 3 runs (189 atoms): 28 to 37 s each on one H100.", "HSE06 in our DFT code: both charges' relaxations, the points of both curves, and the searches for lower electronic states, 3 runs (79 to 379 atoms): 119 to 624 s each on one H100.", "HSE06 relaxation of the perfect supercell, and band edges in the primitive cell, in our DFT code, 3 runs (80 to 380 atoms): 9 to 22 s each on one H200.", "HSE06 electron–phonon couplings with the band edges in our DFT code, 2 runs (189 to 379 atoms): 165 to 297 s each on one H100.", "DD-r²SCAN in our DFT code: both charges' relaxations, the points of both curves, and the searches for lower electronic states (189 atoms): 302 s on one H100.", "DD-r²SCAN relaxation of the perfect supercell, and band edges in the primitive cell, in our DFT code (190 atoms): 14 s on one H200.", "HISS in our DFT code: both charges' relaxations, the points of both curves, and the searches for lower electronic states (189 atoms): 288 s on one H100.", "HISS relaxation of the perfect supercell, and band edges in the primitive cell, in our DFT code (190 atoms): 28 s on one H200.", "r²SCAN in our DFT code: both charges' relaxations, the points of both curves, and the searches for lower electronic states (189 atoms): 1,241 s on 32 vCPUs (Intel Xeon Platinum 8488C).", "r²SCAN relaxation of the perfect supercell, and band edges in the primitive cell, in our DFT code (190 atoms): 12 s on 32 vCPUs (AMD EPYC).", "HSE06 search for the two states' crossing in all coordinates, in our DFT code (189 atoms): 463 s on one H100.", "two points in the RPA on HSE06's orbitals in our DFT code, in the small cell, 2 runs (79 atoms): 122 to 123 s each on one H100."]}